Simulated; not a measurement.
{"formula": "Ca2Bi2Se5", "space_group": "P-3m1", "property": "phonon spectrum", "method": {"name": "harmonic phonons by finite displacements in r²SCAN+rVV10", "program": "The DFT code for the forces and phonopy 4.13 for the interpolation, with our own scripts for the force constants and sums", "known_error": "In our tests of r²SCAN on insulators without moments, the highest optical frequency at Γ, without any longitudinal shift, was typically 1.3% from the measured one (91 crystals) and the entropy at 298 K 1.2% (62), with nine in ten within about 6 and 4%, but one soft polar mode was 30% too low."}, "notes": ["The force constants are from frozen waves at 4 distinct wavevectors, on a superlattice that is at least 8 Å across.", "The LO–TO splitting is from Born charges and ε∞ found by perturbation theory with r²SCAN.", "The optical frequencies at Γ are without the shift of the longitudinal modes.", "The sums over the modes are given whether or not the crystal survives to each temperature, and leave out anharmonicity and thermal expansion.", "An instability between the calculated wavevectors could be missed, as could a weak one to a uniform strain.", "The Debye temperature is that of a Debye spectrum with the same mean frequency, and can lie far from the usual one, which rests on the sound waves.", "The dispersion's lines are in the reciprocal axes of the conventional cell, and run from Γ up to the wave that doubles the primitive cell. A point with * is interpolated, which is least sure for the lowest branches, and can make a real mode imaginary. At ζ = 0 the longitudinal modes have their shift for that direction. On a superlattice under 10 Å across, a low mode with * can be off by half or more, as one was in our test of HfVGe.", "The vibrations are calculated without spin–orbit coupling, which can shift them with such heavy atoms.", "The remaining notes are on the crystal's structure and ground state.", "The ground state's two gaps alone don't show whether spin–orbit coupling has inverted the bands.", "Without spin–orbit coupling, the gap in r²SCAN+rVV10 of a compound of Pb, Bi or Po can be far wider than the real one, as it is in PbTe and Bi₂Te₃.", "With spin–orbit coupling a gap in r²SCAN+rVV10 is usually too narrow, unless the bands are inverted, so it needn't be nearer the real one than the gap without."], "caution": "Some of these results are doubtful; see the notes after them.", "structure": {"cell": {"a": 4.163, "c": 16.638}, "sites": [["Ca", "2d", "1/3", "2/3", 0.1027], ["Bi", "2c", 0, 0, 0.3227], ["Se", "1a", 0, 0, 0], ["Se", "2d", "1/3", "2/3", 0.4147], ["Se", "2d", "1/3", "2/3", 0.7955]], "relaxed_in": "r²SCAN+rVV10", "starting_structure": "a calculated one, made by putting other elements into a structure from the Materials Project or the Crystallography Open Database and relaxing it with the learned potential PET-OMat"}, "values": {"has_imaginary_modes": false, "highest_frequency_cm-1": 264, "optical_frequencies_at_gamma_cm-1": [26, 26, 45, 51, 51, 85, 85, 91, 107, 107, 136, 136, 136, 136, 145, 158, 172, 172, 175, 184, 184, 184, 226, 258], "highest_longitudinal_frequency_at_gamma_cm-1": 264, "frequencies_at_zone_boundary_cm-1": {"A": [14, 14, 21, 23, 23, 37, 52, 52, 81, 81, 94, 111, 111, 131, 131, 140, 140, 144, 162, 172, 172, 183, 184, 184, 185, 258, 263], "L": [48, 50, 50, 51, 74, 80, 81, 92, 99, 108, 109, 122, 125, 129, 130, 130, 138, 140, 156, 161, 163, 174, 178, 189, 194, 208, 237], "M": [49, 50, 50, 51, 75, 80, 83, 89, 97, 110, 112, 122, 124, 125, 129, 134, 134, 143, 156, 160, 164, 174, 178, 189, 194, 208, 237]}, "dispersion_cm-1": {"(ζ, 0, 0)": {"ζ = 0": [0, 0, 0, 26, 26, 45, 51, 63, 85, 85, 91, 107, 125, 136, 136, 136, 145, 150, 158, 173, 173, 175, 184, 184, 222, 226, 258], "ζ = 1/4*": [40, 43, 43, 46, 64, 69, 73, 90, 91, 106, 116, 119, 123, 125, 130, 141, 145, 149, 156, 166, 169, 172, 182, 190, 200, 211, 234], "ζ = 1/2": [49, 50, 50, 51, 75, 80, 83, 89, 97, 110, 112, 122, 124, 125, 129, 134, 134, 143, 156, 160, 164, 174, 178, 189, 194, 208, 237]}, "(ζ, ζ, 0)": {"ζ = 0": [0, 0, 0, 26, 26, 45, 51, 63, 85, 85, 91, 107, 125, 136, 136, 136, 145, 150, 158, 173, 173, 175, 184, 184, 222, 226, 258], "ζ = 1/3*": [45, 47, 57, 57, 82, 82, 99, 99, 109, 118, 121, 122, 122, 129, 131, 131, 136, 137, 137, 152, 152, 178, 178, 196, 208, 208, 211], "ζ = 1/2": [49, 50, 50, 51, 75, 80, 83, 89, 97, 110, 112, 122, 124, 125, 129, 134, 134, 143, 156, 160, 164, 174, 178, 189, 194, 208, 237]}, "(0, 0, ζ)": {"ζ = 0": [0, 0, 0, 26, 26, 45, 51, 51, 85, 85, 93, 107, 107, 136, 136, 136, 136, 145, 162, 173, 173, 184, 184, 184, 184, 258, 264], "ζ = 1/4*": [9, 9, 13, 25, 25, 42, 51, 51, 83, 83, 94, 109, 109, 133, 133, 139, 139, 145, 162, 172, 172, 184, 184, 184, 185, 258, 263], "ζ = 1/2": [14, 14, 21, 23, 23, 37, 52, 52, 81, 81, 94, 111, 111, 131, 131, 140, 140, 144, 162, 172, 172, 183, 184, 184, 185, 258, 263]}}, "density_of_states": {"bin_width_cm-1": 20, "percent_of_modes": [0, 2, 14, 7, 9, 11, 18, 12, 11, 7, 5, 3, 0, 0]}, "mean_frequency_cm-1": 126, "mean_frequency_by_element_cm-1": {"Ca": 179, "Bi": 75, "Se": 125}, "debye_temperature_of_the_mean_frequency_K": 242, "widest_gap_cm-1": 0, "zero_point_energy_meV_per_atom": 23.4, "vibrational_free_energy_meV_per_atom": {"50 K": 22, "100 K": 17, "200 K": -9, "298 K": -45, "600 K": -202, "1000 K": -469}, "vibrational_entropy_J_per_K_mol_atoms": {"50 K": 6.1, "100 K": 16.3, "200 K": 31.1, "298 K": 40.5, "600 K": 57.6, "1000 K": 70.3}, "isochoric_heat_capacity_J_per_K_mol_atoms": {"50 K": 10.5, "100 K": 18.8, "200 K": 23.1, "298 K": 24.1, "600 K": 24.7, "1000 K": 24.9}, "isochoric_specific_heat_at_298_K_J_per_g_K": 0.243, "mean_on_site_force_constant_N_per_m": {"Ca": 80, "Bi": 92, "Se": 79}, "rms_displacement_along_one_axis_at_298_K_Å": {"Ca": 0.097, "Bi": 0.11, "Se": 0.099}, "rms_displacement_along_one_axis_at_0_K_Å": {"Ca": 0.051, "Bi": 0.037, "Se": 0.044}, "rms_displacement_by_axis_at_298_K_Å": {"Ca": {"c": 0.103, "perpendicular to c": 0.095}, "Bi": {"c": 0.123, "perpendicular to c": 0.103}, "Se": {"c": 0.105, "perpendicular to c": 0.096}}}, "ground_state": {"method": "r²SCAN+rVV10", "program": "dft", "energy_above_hull_meV_per_atom": 15, "magnetic_order": "none"}, "notes_on_the_results": {"notes": ["The zone's boundary is listed only where a wave doubles the cell. The softest mode there has 52% of its kinetic energy on Bi and 40% on Se, and moves the atoms mostly perpendicular to c.", "The spectrum has no gap wider than 6 cm⁻¹.", "The displacements are rough, since they rest on long waves that slide layers, chains or molecules past one another."]}, "run_times": {"this_property": ["r²SCAN+rVV10 single point (9 atoms, 128 k-points): 16 s on 4 vCPUs (AMD EPYC).", "r²SCAN+rVV10 single point, 36 runs: from 11 s (9 atoms, 128 k-points) to 28 s (18 atoms, 64 k-points) on 16 vCPUs (AMD EPYC), summing to 12 min.", "r²SCAN DFPT permittivity and Born charges with their ground state (9 atoms, 144 k-points, further k-points of its own for the field's response): 68 s on 4 vCPUs (Intel Xeon 6975P-C).", "phonopy, phonon spectrum and thermal properties from given force constants (9 atoms): 2 s on 4 vCPUs (AMD EPYC).", "phonopy, phonon density of states from given force constants (9 atoms): 2 s on 4 vCPUs (AMD EPYC).", "phonopy, phonon dispersion from given force constants (9 atoms): 1 s on 4 vCPUs (AMD EPYC).", "Together these used 3.2 vCPU-hours."]}}